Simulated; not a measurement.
{"formula": "Ag2B4O7", "space_group": "P-1", "property": "Bader charges", "method": {"name": "r²SCAN, with Bader's analysis of the density", "program": "our DFT code", "known_error": "In our tests on over 100 crystals, our DFT code's and VASP's mean charges of an element differed by 0.01 e in the median, and by about 0.3 e at most, in perchlorates, where our DFT code's match a calculation with all the electrons."}, "notes": ["A Bader charge is not an oxidation state: in a salt it's usually smaller, and in an alloy it also counts how the atoms share the space.", "Our own script averages the atoms' charges, and gives any maximum of the density on a bond between two like atoms of a non-metal or metalloid to those atoms.", "The remaining notes are on the crystal's structure and ground state.", "r²SCAN puts Cu's and Ag's filled d levels too high, so such a compound's gap is typically 0.8 to 1.5 eV too narrow, and can close."], "values": {"mean_charges_e": {"Ag": 0.71, "B": 2.43, "O": -1.59}, "mean_basin_volumes_Å3": {"Ag": 19.4, "B": 1.4, "O": 13.2}}, "structure": {"cell": {"a": 6.222, "b": 8.939, "c": 10.397, "alpha": 88.16, "beta": 74.96, "gamma": 78.23}, "sites": [["Ag", "2i", 0.0822, 0.1328, 0.0349], ["Ag", "2i", 0.1442, 0.5021, 0.0924], ["Ag", "2i", 0.2638, 0.9312, 0.4607], ["Ag", "2i", 0.3034, 0.617, 0.5299], ["B", "2i", 0.0136, 0.1395, 0.7383], ["B", "2i", 0.1183, 0.3047, 0.5521], ["B", "2i", 0.2841, 0.3043, 0.7475], ["B", "2i", 0.3223, 0.3018, 0.3207], ["B", "2i", 0.3578, 0.9176, 0.7288], ["B", "2i", 0.3944, 0.5508, 0.8094], ["B", "2i", 0.4028, 0.8378, 0.1554], ["B", "2i", 0.4881, 0.7685, 0.9074], ["O", "2i", 0.0394, 0.7759, 0.3793], ["O", "2i", 0.093, 0.2373, 0.8158], ["O", "2i", 0.1115, 0.345, 0.4238], ["O", "2i", 0.1808, 0.9139, 0.1793], ["O", "2i", 0.195, 0.007, 0.6782], ["O", "2i", 0.2635, 0.4437, 0.8239], ["O", "2i", 0.2749, 0.344, 0.6087], ["O", "2i", 0.2922, 0.2766, 0.191], ["O", "2i", 0.3349, 0.8985, 0.8621], ["O", "2i", 0.3688, 0.6368, 0.9216], ["O", "2i", 0.4617, 0.4255, 0.3109], ["O", "2i", 0.4574, 0.1614, 0.3637], ["O", "2i", 0.4646, 0.1974, 0.9702], ["O", "2i", 0.4945, 0.7997, 0.2618]], "relaxed_in": "r²SCAN", "starting_structure": "a calculated one from the Open Quantum Materials Database"}, "ground_state": {"method": "r²SCAN", "program": "our DFT code", "energy_above_hull_meV_per_atom": 10, "magnetic_order": "none"}, "run_times": {"this_property": ["Our DFT code, r²SCAN single point with Bader charges (52 atoms, 84 k-points): 62 s on 16 vCPUs (AMD EPYC)."]}}